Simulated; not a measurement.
{"formula": "BaClF", "space_group": "P4/nmm", "property": "Seebeck coefficient against doping and temperature", "of": {"carriers": "holes"}, "method": {"name": "Boltzmann equation at a constant relaxation time, on HSE06's bands with spin–orbit coupling, as our own script fitted them to its levels and r²SCAN's", "program": "The DFT code and BoltzTraP2 26.3.1", "known_error": "In our only tests with gaps over 1 eV in r²SCAN, on three oxides and TiCoSb, whose gaps reach 2.2 eV, it fell short of all 14 measured coefficients, typically by a third."}, "notes": ["BoltzTraP2 interpolated the bands from 84 k-points that symmetry leaves distinct, and misses further points near the edges by about 1 meV.", "Each mass is that of one parabolic band with as many holes and the same conductivity or Seebeck coefficient.", "The values without an axis are for grains of all orientations side by side.", "While one sign of carrier conducts, the coefficient depends on how the relaxation time changes with energy, and not on its length. The second set of values has scattering in proportion to the density of states, which in doped crystals missed measurements by more, nearly always falling short, and sometimes had the wrong sign.", "Doping only moves the Fermi level in the static crystal's bands, which is crude at 10²¹ per cm³. Phonon drag and polarons are left out, and whether the crystal can be so doped or so heated isn't calculated.", "The remaining notes are on the crystal's structure and ground state.", "The gap of a halide in r²SCAN is typically 25 to 35% too narrow, by our tests."], "caution": "Some of these results are doubtful; see the notes after them.", "values": {"net_doping_per_cm3": [1e+18, 1e+19, 1e+20, 1e+21], "seebeck_coefficient_microvolt_per_K": {"300 K": [668, 470, 278, 116], "600 K": [783, 585, 389, 206], "900 K": [844, 646, 448, 256]}, "seebeck_coefficient_with_scattering_by_density_of_states_microvolt_per_K": {"300 K": [576, 379, 194, 50], "600 K": [693, 495, 299, 120], "900 K": [762, 564, 366, 178]}, "seebeck_coefficient_by_axis_microvolt_per_K": {"a": {"300 K": [685, 487, 293, 129], "600 K": [801, 603, 406, 222], "900 K": [857, 659, 461, 267]}, "c": {"300 K": [634, 437, 246, 79], "600 K": [724, 525, 328, 138], "900 K": [779, 581, 383, 190]}}, "conductivity_over_relaxation_time_1e18_per_ohm_m_s": {"300 K": [0.0085, 0.085, 0.83, 6.9], "600 K": [0.006, 0.06, 0.59, 5.3], "900 K": [0.0045, 0.045, 0.45, 4.2]}, "conductivity_over_relaxation_time_by_axis_1e18_per_ohm_m_s": {"a": {"300 K": [0.0085, 0.085, 0.85, 7.7], "600 K": [0.0069, 0.069, 0.68, 6.4], "900 K": [0.0056, 0.056, 0.56, 5.3]}, "c": {"300 K": [0.0085, 0.084, 0.79, 5.2], "600 K": [0.0041, 0.041, 0.4, 3.1], "900 K": [0.0023, 0.023, 0.23, 1.9]}}, "fermi_level_below_the_valence_band_top_eV": {"300 K": [-0.13, -0.07, -0.01, 0.08], "600 K": [-0.34, -0.22, -0.1, 0.03], "900 K": [-0.58, -0.4, -0.22, -0.03]}, "conductivity_mass_in_electron_masses": {"300 K": [3.3, 3.3, 3.4, 4.1], "600 K": [4.7, 4.7, 4.8, 5.3], "900 K": [6.3, 6.3, 6.3, 6.7]}, "seebeck_mass_in_electron_masses": {"300 K": [3.9, 3.9, 4.0, 4.3], "600 K": [4.7, 4.7, 4.8, 5.0], "900 K": [5.0, 5.0, 5.0, 5.1]}, "highest_power_factor_over_relaxation_time_1e10_W_per_m_K2_s": {"300 K": 9.6, "600 K": 22, "900 K": 27}, "doping_at_that_power_factor_per_cm3": {"300 K": 6e+20, "600 K": 1e+21, "900 K": 1e+21}, "seebeck_coefficient_at_that_power_factor_microvolt_per_K": {"300 K": 146, "600 K": 206, "900 K": 256}, "gap_of_these_bands_eV": 6.78}, "structure": {"origin_choice": 2, "cell": {"a": 4.405, "c": 7.24}, "sites": [["Ba", "2c", 0.25, 0.25, 0.2039], ["Cl", "2c", 0.25, 0.25, 0.6495], ["F", "2a", 0.75, 0.25, 0]], "relaxed_in": "r²SCAN", "starting_structure": "a measured one from the Crystallography Open Database"}, "ground_state": {"method": "r²SCAN", "program": "dft", "energy_above_hull_meV_per_atom": 0, "magnetic_order": "none"}, "notes_on_the_results": {"notes": ["The bands are r²SCAN's, corrected by a fit to HSE06's own levels at 49 k-points. Near the edges the fit misses a point that is left out of it by about 2 meV, on average.", "The bands have a gap of 6.78 eV, against a gap of 5.91 eV in r²SCAN with spin–orbit coupling.", "Within 0.3 eV of their top, the valence bands have maxima at Γ (one valley), at Γ (one valley, 0.03 eV lower), at Γ (one valley, 0.21 eV lower) and at A (one valley, 0.26 eV lower). Valleys with a barrier of under 15 meV between them count as one.", "The highest power factor is sought among the dopings of 10¹⁷ to 10²¹ per cm³ that give the coefficient the carriers' own sign, and leave the Fermi level within 0.5 eV of the gap. At 600 and 900 K it is still rising at one of those limits."]}, "run_times": {"this_property": ["r²SCAN+SOC single point with band energies, 2 runs (6 atoms, 64 k-points): 5 s (bands at 40 k-points) and 8 s (bands at 48 k-points) on 16 vCPUs (AMD EPYC).", "r²SCAN+SOC single point with band energies, 2 runs (6 atoms, 64 k-points): 9 s (bands at 12 k-points) and 13 s (bands at 20 k-points) on 4 vCPUs (AMD EPYC).", "Gaussian-process model of a hybrid's correction to the bands, 3 runs: 1 s each on 4 vCPUs, summing to 3 s.", "HSE06+SOC single point with band energies, 2 runs (6 atoms, 75 k-points, light settings): 44 s (bands at 16 k-points) and 47 s (bands at 21 k-points) on 16 vCPUs (AMD EPYC).", "BoltzTraP2, band interpolation and Boltzmann transport (6 atoms, 8 bands, 84 irreducible k-points): 4 s on 4 vCPUs (AMD EPYC).", "BoltzTraP2, band interpolation and search for valleys (6 atoms, 8 bands, 84 irreducible k-points): 2 s on 4 vCPUs (Intel Xeon).", "Together these used 30 vCPU-minutes."]}}